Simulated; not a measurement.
{"material": "amorphous SiO₂/largely crystalline HfO₂ with an oxide layer of 50% Dy and 50% Sn", "family": "dipole layers between amorphous silica and largely crystalline hafnia", "design": {"dopant": "Sn", "codopant": "Dy", "share": 50}, "added_cations_1e14_per_cm2": {"Dy": 3.63, "Sn": 3.63}, "method": "Learned potentials made this structure. NEP89 quenched the two films, and PET-MAD relaxed them, and then, with every mass set to 25 u, melted the middle of the stack at 5000 K, held it at 3200 K for 4.5 ps, cooled it to 1400 K in 9 ps and then to 100 K, and relaxed it. r²SCAN in our DFT code at 500 eV (PAW, Γ point, dipole correction) then relaxed it for up to 12 steps, towards 0.12 eV/Å. Atoms tagged 0 stayed where the potentials put them, and those tagged 2 moved as one body. The undoped stacks' and crystalline oxides' values were calculated beforehand in our DFT code, with the same PAW files. A threshold shift is the vacuum step of a blank, which is the same stack with a layer of HfO₂, less this stack's. The learned potential is poor for open 4f shells, so it melted Y in place of Dy, and only the DFT relaxation tells the two apart. There Dy is trivalent, with its 4f electrons held in the core, so their levels are left out of the gap.", "check_against_measurements": "This method missed its check: for six elements, differences between mean shifts were 0.32 V off, where 0.25 was allowed and predicting no change gives 0.44. That supports a large change's direction, and not its size. The other quantities are unchecked. Measured with Dy alone, in other stacks: about −0.25 V from a 1 nm cap, of which an unknown share reached the interface (Van Elshocht et al., Journal of Vacuum Science and Technology B 27, 209, 2009). No measured shift was compared for Sn.", "limits": "There is no silicon channel, gate metal or fixed charge, and the layer was put at the interface by hand. The potentials have no explicit long-range electrostatics. PET-MAD's energies favour large dipoles more than r²SCAN's do, so it probably exaggerates differences between layers. The slab's free faces can set its gap. The melt's height is fixed by an assumed volume for each oxide, which the added thickness mostly repeats.", "note": "This is one small glass. Its step scatters from glass to glass by 0.6 to 1.2 V, depending on the layer, so only the mean of many is a prediction. A state's shares are as our DFT code divides it among the atoms, and another division would give other shares.", "caution": "Some of these results are doubtful; see the notes after them.", "zero_of_the_shifts": "The blank only adds HfO₂ to HfO₂, which should shift nothing, yet its vacuum step lies 0.26 ± 0.05 V from that of the stack with no layer, for an unknown cause. So the zero of these shifts is unsure by about that much, and those from the blank were mostly more negative than the measured ones. This layer's mean shift is negative from the blank and positive from the stack with no layer, so the calculation doesn't show which way it moves a threshold.", "threshold_shift_of_all_cells_V": {"mean": -0.231, "standard_error": 0.069, "cells": 121, "mean_from_the_stack_with_no_layer": 0.03}, "r2SCAN": {"vacuum_step_hafnia_less_silica_eV": -0.861, "slab_gap_eV": 3.743, "highest_filled_state_shares": {"O": 0.96, "Si": 0.0, "Hf": 0.04, "Dy": 0.0, "Sn": 0.0}, "lowest_empty_state_shares": {"O": 0.58, "Si": 0.02, "Hf": 0.08, "Dy": 0.02, "Sn": 0.29}, "threshold_shift_V": -0.535, "largest_force_left_eV_per_angstrom": 0.056, "dopants": {"Dy": {"effective_coordination_number": 5.42, "oxygen_bond_angstrom": 2.256, "share_of_its_oxygens_on_Si": 0.35, "share_of_its_oxygens_on_Hf": 0.47}, "Sn": {"effective_coordination_number": 4.76, "oxygen_bond_angstrom": 2.021, "share_of_its_oxygens_on_Si": 0.37, "share_of_its_oxygens_on_Hf": 0.47}}, "Si_O_Si_bridges": 42, "oxygens_on_one_Si": 12, "O_O_bonds": 0}, "structure_from_the_learned_potentials": {"cell_angstrom": [10.5, 10.5, 29.0], "elements": "O O Si O Si O O O O O Si Si O O O O O O O Si O O Si O O O O O Si O O O O Si O Si O Si O O Si O O O Si O O O Si O Si Si Si Si Si O O O O O O O O O Si Si Si Si O Si O Si O O O Hf O O O O O O O Hf Hf O O O O O Hf Hf O O O O O O Hf Hf O O Hf O Hf O O Hf Hf O Hf Hf O O Hf O Hf O O Hf O O O O O O Hf O Hf O O Hf O O O Hf O Hf Hf O O Hf Hf O O O Dy Dy O Dy O O O Dy O O Sn O Sn Sn Sn O O O O O", "tags": "1110110010000111110001001100101010111010100110110100000000110000011111112122121211122221112122111121111112211221122212222121222211221112112221121111111111111111111111", "positions_angstrom": [[3.149, 3.134, 15.202], [10.084, 4.402, 9.285], [1.399, 0.72, 9.32], [2.556, 7.418, 8.641], [3.545, 1.623, 14.702], [5.462, 2.481, 18.006], [2.048, 0.667, 7.814], [3.734, 3.728, 5.881], [1.33, 9.646, 9.732], [0.396, 8.59, 7.597], [4.088, 7.032, 8.291], [5.14, 9.681, 6.762], [4.251, 5.845, 7.203], [2.899, 1.185, 13.253], [6.574, 10.04, 12.747], [6.654, 3.138, 12.307], [0.658, 7.222, 10.112], [0.896, 5.551, 12.137], [7.866, 5.01, 7.492], [4.957, 4.532, 6.565], [5.914, 10.472, 7.963], [8.321, 10.439, 9.07], [1.022, 4.642, 8.454], [4.654, 8.32, 7.501], [4.167, 2.872, 11.817], [4.421, 0.109, 11.353], [7.579, 8.41, 7.792], [7.849, 2.363, 8.231], [9.602, 9.879, 16.453], [9.134, 9.117, 5.72], [8.597, 2.216, 13.656], [1.551, 3.405, 7.543], [7.414, 4.33, 9.82], [1.189, 8.236, 8.945], [6.341, 9.139, 10.189], [8.88, 4.835, 10.302], [5.078, 7.966, 12.044], [7.139, 3.821, 8.311], [5.274, 5.309, 11.615], [9.204, 5.132, 5.349], [1.635, 6.116, 10.83], [6.347, 9.361, 5.686], [3.873, 10.435, 6.089], [2.035, 5.02, 9.655], [5.627, 9.513, 11.608], [7.524, 7.031, 5.605], [0.821, 5.948, 15.87], [10.42, 1.436, 9.197], [2.306, 0.413, 6.231], [2.309, 1.423, 10.508], [7.704, 5.474, 5.943], [7.001, 9.549, 8.787], [0.225, 5.644, 5.736], [2.143, 3.384, 6.001], [7.676, 8.526, 6.167], [5.615, 3.677, 7.782], [6.231, 4.824, 5.537], [2.024, 1.841, 5.497], [4.975, 6.773, 9.579], [8.419, 1.799, 10.877], [0.423, 7.21, 5.28], [0.58, 5.734, 7.33], [1.295, 9.807, 5.565], [1.266, 4.502, 5.172], [0.193, 8.676, 6.005], [4.627, 6.681, 11.136], [8.213, 2.747, 12.182], [8.775, 1.451, 9.322], [9.13, 4.051, 11.773], [5.256, 3.92, 12.476], [3.126, 0.622, 15.93], [3.456, 1.388, 11.71], [9.13, 6.619, 21.994], [8.401, 9.601, 15.413], [7.38, 9.372, 23.767], [5.632, 8.083, 23.387], [3.767, 0.014, 20.13], [2.134, 4.099, 21.804], [3.864, 8.014, 19.839], [3.884, 1.689, 23.826], [8.723, 5.446, 14.337], [5.163, 1.721, 14.691], [5.589, 10.486, 18.21], [9.136, 2.84, 23.392], [0.381, 0.255, 22.293], [5.638, 4.091, 21.807], [0.386, 1.689, 23.821], [5.44, 5.077, 18.222], [0.246, 8.679, 16.48], [9.159, 2.473, 18.035], [9.13, 8.084, 23.386], [9.14, 9.241, 19.749], [3.877, 9.373, 23.762], [7.381, 6.932, 23.814], [3.868, 2.686, 20.004], [8.907, 10.223, 17.92], [3.824, 5.293, 20.13], [7.588, 7.938, 19.545], [7.382, 5.5, 22.287], [7.312, 1.365, 18.237], [7.422, 10.496, 20.095], [1.962, 5.375, 18.197], [5.74, 9.005, 19.583], [0.522, 2.683, 19.64], [2.041, 9.148, 19.66], [3.879, 6.934, 23.813], [3.882, 4.129, 23.759], [2.102, 3.979, 19.736], [0.615, 1.818, 17.741], [0.377, 9.374, 23.758], [3.88, 5.502, 22.287], [7.287, 6.209, 18.166], [7.355, 2.717, 19.746], [7.386, 1.687, 23.828], [3.882, 0.255, 22.299], [0.383, 4.13, 23.755], [3.886, 6.519, 18.404], [5.636, 9.342, 21.809], [2.132, 6.622, 21.989], [5.636, 2.837, 23.394], [2.134, 1.369, 22.005], [5.631, 7.563, 18.052], [5.631, 6.616, 21.997], [0.374, 10.381, 20.204], [2.129, 9.345, 21.804], [9.134, 4.094, 21.804], [2.135, 2.841, 23.39], [5.635, 1.366, 22.012], [3.872, 1.255, 18.541], [0.076, 0.624, 16.156], [9.132, 1.37, 22.008], [7.383, 0.252, 22.3], [0.399, 5.118, 20.269], [7.375, 5.221, 20.028], [2.48, 2.778, 17.906], [2.131, 8.086, 23.383], [3.088, 8.35, 14.903], [5.605, 3.793, 19.736], [0.381, 5.504, 22.282], [7.386, 4.128, 23.762], [9.126, 9.345, 21.807], [9.26, 3.888, 19.667], [0.218, 6.749, 17.579], [0.382, 6.934, 23.809], [9.359, 5.279, 18.205], [2.385, 7.951, 17.786], [5.438, 3.773, 16.068], [4.452, 6.834, 14.415], [6.301, 7.51, 14.955], [8.882, 3.641, 15.79], [2.05, 0.074, 18.124], [5.09, 4.547, 13.959], [3.821, 5.591, 16.264], [7.119, 0.699, 14.425], [0.492, 3.264, 16.338], [8.703, 7.293, 16.96], [8.214, 7.454, 15.014], [8.78, 6.328, 10.873], [2.203, 9.356, 16.273], [9.605, 6.138, 12.689], [2.097, 4.468, 16.28], [7.379, 1.982, 16.262], [9.386, 7.912, 13.487], [0.237, 7.996, 19.289], [3.035, 6.682, 11.416], [7.265, 4.893, 16.536]]}, "structure_after_r2SCAN": {"cell_angstrom": [10.5, 10.5, 29.0], "elements": "O O Si O Si O O O O O Si Si O O O O O O O Si O O Si O O O O O Si O O O O Si O Si O Si O O Si O O O Si O O O Si O Si Si Si Si Si O O O O O O O O O Si Si Si Si O Si O Si O O O Hf O O O O O O O Hf Hf O O O O O Hf Hf O O O O O O Hf Hf O O Hf O Hf O O Hf Hf O Hf Hf O O Hf O Hf O O Hf O O O O O O Hf O Hf O O Hf O O O Hf O Hf Hf O O Hf Hf O O O Dy Dy O Dy O O O Dy O O Sn O Sn Sn Sn O O O O O", "tags": "1110110010000111110001001100101010111010100110110100000000110000011111112122121211122221112122111121111112211221122212222121222211221112112221121111111111111111111111", "positions_angstrom": [[2.871, 2.798, 15.061], [10.081, 4.376, 9.276], [1.342, 0.706, 9.278], [2.556, 7.418, 8.641], [3.298, 1.296, 14.563], [5.09, 2.07, 17.831], [2.048, 0.667, 7.814], [3.734, 3.728, 5.881], [1.291, 9.645, 9.725], [0.396, 8.59, 7.597], [4.088, 7.032, 8.291], [5.14, 9.681, 6.762], [4.251, 5.845, 7.203], [2.722, 0.964, 13.069], [6.499, 10.016, 12.58], [6.591, 3.054, 12.26], [0.666, 7.223, 10.122], [0.853, 5.523, 12.165], [7.866, 5.01, 7.492], [4.957, 4.532, 6.565], [5.914, 10.472, 7.963], [8.313, 10.422, 9.079], [1.022, 4.642, 8.454], [4.654, 8.32, 7.501], [4.122, 2.711, 11.708], [4.308, -0.02, 11.192], [7.579, 8.41, 7.792], [7.849, 2.363, 8.231], [9.224, 9.514, 16.274], [9.134, 9.117, 5.72], [8.482, 2.119, 13.637], [1.551, 3.405, 7.543], [7.407, 4.32, 9.821], [1.189, 8.236, 8.945], [6.296, 9.043, 10.115], [8.884, 4.796, 10.307], [5.025, 7.909, 11.97], [7.139, 3.821, 8.311], [5.224, 5.214, 11.622], [9.204, 5.132, 5.349], [1.593, 6.093, 10.857], [6.347, 9.361, 5.686], [3.873, 10.435, 6.089], [2.015, 5.018, 9.669], [5.536, 9.427, 11.497], [7.524, 7.031, 5.605], [0.429, 5.524, 15.638], [10.382, 1.429, 9.137], [2.306, 0.413, 6.231], [2.24, 1.434, 10.422], [7.704, 5.474, 5.943], [7.001, 9.549, 8.787], [0.225, 5.644, 5.736], [2.143, 3.384, 6.001], [7.676, 8.526, 6.167], [5.615, 3.677, 7.782], [6.231, 4.824, 5.537], [2.024, 1.841, 5.497], [4.941, 6.684, 9.575], [8.384, 1.751, 10.857], [0.423, 7.21, 5.28], [0.58, 5.734, 7.33], [1.295, 9.807, 5.565], [1.266, 4.502, 5.172], [0.193, 8.676, 6.005], [4.599, 6.593, 11.127], [8.158, 2.684, 12.163], [8.752, 1.438, 9.307], [9.109, 3.967, 11.762], [5.158, 3.77, 12.395], [2.818, 0.254, 15.736], [3.37, 1.26, 11.592], [8.751, 6.147, 21.783], [7.947, 9.312, 15.311], [7.001, 8.9, 23.556], [5.254, 7.611, 23.177], [3.395, -0.444, 19.897], [1.755, 3.627, 21.593], [3.471, 7.57, 19.646], [3.505, 1.217, 23.615], [8.401, 5.24, 14.184], [4.911, 1.395, 14.581], [5.236, 10.083, 18.006], [8.757, 2.368, 23.181], [0.003, -0.217, 22.082], [5.259, 3.619, 21.596], [0.007, 1.217, 23.61], [5.07, 4.664, 18.02], [-0.135, 8.315, 16.294], [8.812, 2.071, 17.867], [8.752, 7.612, 23.175], [8.766, 8.812, 19.545], [3.498, 8.901, 23.551], [7.002, 6.46, 23.603], [3.498, 2.235, 19.821], [8.572, 9.863, 17.754], [3.457, 4.841, 19.915], [7.202, 7.529, 19.355], [7.003, 5.028, 22.077], [6.952, 0.991, 18.052], [7.048, 10.067, 19.894], [1.593, 4.976, 17.994], [5.35, 8.605, 19.382], [0.169, 2.254, 19.438], [1.664, 8.718, 19.449], [3.5, 6.462, 23.603], [3.503, 3.657, 23.548], [1.735, 3.546, 19.53], [0.25, 1.417, 17.537], [-0.002, 8.902, 23.547], [3.501, 5.03, 22.077], [6.901, 5.845, 17.993], [6.98, 2.293, 19.559], [7.007, 1.215, 23.618], [3.504, -0.217, 22.089], [0.005, 3.658, 23.544], [3.508, 6.111, 18.206], [5.257, 8.87, 21.598], [1.754, 6.15, 21.779], [5.257, 2.365, 23.183], [1.756, 0.897, 21.794], [5.246, 7.167, 17.866], [5.253, 6.144, 21.786], [0.007, 9.932, 19.993], [1.75, 8.873, 21.593], [8.755, 3.622, 21.593], [1.756, 2.369, 23.179], [5.256, 0.894, 21.801], [3.51, 0.841, 18.332], [-0.313, 0.255, 15.929], [8.754, 0.898, 21.797], [7.004, -0.22, 22.09], [0.019, 4.687, 20.044], [7.022, 4.79, 19.81], [2.13, 2.368, 17.719], [1.752, 7.614, 23.172], [2.62, 8.005, 14.667], [5.214, 3.368, 19.534], [0.002, 5.032, 22.071], [7.008, 3.656, 23.551], [8.747, 8.873, 21.596], [8.9, 3.475, 19.453], [-0.168, 6.369, 17.354], [0.003, 6.462, 23.599], [8.995, 4.832, 17.918], [2.018, 7.568, 17.56], [5.131, 3.428, 15.935], [4.028, 6.488, 14.25], [5.862, 7.23, 14.776], [8.583, 3.472, 15.704], [1.665, -0.333, 17.9], [4.825, 4.277, 13.876], [3.444, 5.271, 16.082], [6.966, 0.576, 14.308], [0.17, 2.881, 16.172], [8.33, 6.97, 16.815], [7.763, 7.156, 14.881], [8.809, 6.274, 10.901], [1.816, 9.007, 16.072], [9.542, 6.018, 12.749], [1.754, 4.089, 16.099], [7.033, 1.843, 16.136], [9.129, 7.738, 13.552], [-0.141, 7.554, 19.078], [3.014, 6.573, 11.484], [6.87, 4.697, 16.288]]}, "notes_on_the_results": {"known_limit": "Where our DFT code holds a lanthanide's 4f shell in the core, it uses pslibrary's PAW files with an added f projector. That projector was set by agreement with VASP, so a repeat in VASP isn't wholly independent. "}, "run_times": ["melt and quench of 2 cells with the learned potential PET-MAD, 64 runs (166 atoms): 2,540 to 7,335 s each on 4 vCPUs (AMD EPYC, Intel Xeon).", "r²SCAN relaxation in our DFT code, 127 runs (166 atoms): 110 to 2,167 s each on 16 vCPUs (AMD EPYC, Intel Xeon).", "HSE06 single point in our DFT code, 3 runs (166 atoms): 571 to 743 s each on 16 vCPUs (AMD EPYC)."]}